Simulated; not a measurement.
{"formula": "Bi2O2Se", "space_group": "C2/c", "property": "infrared spectrum", "method": {"name": "r²SCAN+rVV10, from the harmonic vibrations at Γ and the Born charges, with the response to a field in r²SCAN", "program": "dft", "known_error": "In our tests of r²SCAN on 200 measured infrared and Raman lines of 41 crystals, half of the frequencies were within 1.6% and nine in ten within 7%, soft ones worst, but no intensity was compared with a measurement."}, "notes": ["By symmetry, the optical modes are 7Ag + 8Bg, seen in Raman spectra alone; and 6Au + 6Bu, seen in infrared spectra alone.", "Only a few kinds of bond are examined in naming a mode's motion, so it may also stretch others.", "The lines are at their harmonic, transverse frequencies. Stability away from Γ wasn't calculated. Intensities are areas, averaged over directions and for a mole of the formula as it's written. A relative one has the largest as 100, and is null where symmetry forbids the line. Brackets give the direction of the field that is absorbed. Only the main shares of the kinetic energy are given.", "The values leave out spin–orbit coupling.", "The remaining notes are on the crystal's structure and ground state.", "Without spin–orbit coupling, the gap in r²SCAN+rVV10 of a compound of Pb, Bi or Po can be far wider than the real one, as it is in PbTe and Bi₂Te₃.", "With spin–orbit coupling a gap in r²SCAN+rVV10 is usually too narrow, so it needn't be nearer the real one than the gap without."], "caution": "Some of these results are doubtful; see the notes after them.", "values": {"infrared_active_lines": 12, "strongest_line_cm-1": 205, "its_intensity_km_per_mol": 965, "total_intensity_km_per_mol": 5880, "highest_polar_longitudinal_frequency_cm-1": 539, "lines": [{"frequency_cm-1": 52, "symmetry": "Bg", "relative_intensity": null, "raman_active": true, "kinetic_energy": "Bi 80%, Se 18%"}, {"frequency_cm-1": 69, "symmetry": "Bu (⊥ b)", "relative_intensity": 56, "raman_active": false, "kinetic_energy": "Se 70%, Bi 26%"}, {"frequency_cm-1": 70, "symmetry": "Au (∥ b)", "relative_intensity": 1, "raman_active": false, "kinetic_energy": "Bi 99%"}, {"frequency_cm-1": 72, "symmetry": "Bg", "relative_intensity": null, "raman_active": true, "kinetic_energy": "Bi 87%"}, {"frequency_cm-1": 75, "symmetry": "Ag", "relative_intensity": null, "raman_active": true, "kinetic_energy": "Bi 90%"}, {"frequency_cm-1": 79, "symmetry": "Ag", "relative_intensity": null, "raman_active": true, "kinetic_energy": "Bi 99%"}, {"frequency_cm-1": 79, "symmetry": "Bu (⊥ b)", "relative_intensity": 8, "raman_active": false, "kinetic_energy": "Bi 73%, Se 25%"}, {"frequency_cm-1": 84, "symmetry": "Bg", "relative_intensity": null, "raman_active": true, "kinetic_energy": "Se 58%, O 27%, Bi 15%"}, {"frequency_cm-1": 94, "symmetry": "Au (∥ b)", "relative_intensity": 55, "raman_active": false, "kinetic_energy": "Se 76%, Bi 22%"}, {"frequency_cm-1": 95, "symmetry": "Bg", "relative_intensity": null, "raman_active": true, "kinetic_energy": "Se 59%, Bi 26%, O 16%"}, {"frequency_cm-1": 118, "symmetry": "Bu (⊥ b)", "relative_intensity": 38, "raman_active": false, "kinetic_energy": "Se 65%, Bi 32%"}, {"frequency_cm-1": 122, "symmetry": "Ag", "relative_intensity": null, "raman_active": true, "kinetic_energy": "Se 67%, Bi 32%"}, {"frequency_cm-1": 135, "symmetry": "Au (∥ b)", "relative_intensity": 0, "raman_active": false, "kinetic_energy": "Bi 92%"}, {"frequency_cm-1": 148, "symmetry": "Ag", "relative_intensity": null, "raman_active": true, "kinetic_energy": "Bi 78%, Se 22%"}, {"frequency_cm-1": 164, "symmetry": "Bg", "relative_intensity": null, "raman_active": true, "kinetic_energy": "Bi 74%, Se 24%"}, {"frequency_cm-1": 194, "symmetry": "Bg", "relative_intensity": null, "raman_active": true, "kinetic_energy": "O 49%, Se 35%, Bi 16%"}, {"frequency_cm-1": 205, "symmetry": "Bu (⊥ b)", "relative_intensity": 100, "raman_active": false, "kinetic_energy": "O 89%", "motion": "stretches Bi–O"}, {"frequency_cm-1": 275, "symmetry": "Ag", "relative_intensity": null, "raman_active": true, "kinetic_energy": "O 99%"}, {"frequency_cm-1": 281, "symmetry": "Au (∥ b)", "relative_intensity": 39, "raman_active": false, "kinetic_energy": "O 95%"}, {"frequency_cm-1": 296, "symmetry": "Bu (⊥ b)", "relative_intensity": 97, "raman_active": false, "kinetic_energy": "O 94%", "motion": "stretches Bi–O"}, {"frequency_cm-1": 329, "symmetry": "Au (∥ b)", "relative_intensity": 61, "raman_active": false, "kinetic_energy": "O 94%", "motion": "stretches Bi–O"}, {"frequency_cm-1": 375, "symmetry": "Bg", "relative_intensity": null, "raman_active": true, "kinetic_energy": "O 99%", "motion": "stretches Bi–O"}, {"frequency_cm-1": 379, "symmetry": "Bu (⊥ b)", "relative_intensity": 86, "raman_active": false, "kinetic_energy": "O 95%", "motion": "stretches Bi–O"}, {"frequency_cm-1": 396, "symmetry": "Ag", "relative_intensity": null, "raman_active": true, "kinetic_energy": "O 100%", "motion": "stretches Bi–O"}, {"frequency_cm-1": 418, "symmetry": "Ag", "relative_intensity": null, "raman_active": true, "kinetic_energy": "O 99%", "motion": "stretches Bi–O"}, {"frequency_cm-1": 469, "symmetry": "Bg", "relative_intensity": null, "raman_active": true, "kinetic_energy": "O 98%", "motion": "stretches Bi–O"}, {"frequency_cm-1": 489, "symmetry": "Au (∥ b)", "relative_intensity": 66, "raman_active": false, "kinetic_energy": "O 97%", "motion": "stretches Bi–O"}]}, "structure": {"cell": {"a": 9.985, "b": 6.789, "c": 6.963, "beta": 123.51}, "sites": [["Bi", "8f", 0.1355, 0.1845, 0.1679], ["O", "8f", 0.1146, 0.0965, 0.4808], ["Se", "4e", 0, 0.576, 0.25]], "relaxed_in": "r²SCAN+rVV10", "starting_structure": "a calculated one from the Alexandria database"}, "ground_state": {"method": "r²SCAN+rVV10", "program": "dft", "energy_above_hull_meV_per_atom": 127, "magnetic_order": "none"}, "notes_on_the_results": {"notes": ["The second strongest line, at 296 cm⁻¹, is 97% as strong as the strongest, so a small error could make them change places.", "The Born charges, as means over directions and each element's atoms, are 5.05 for Bi, −3.39 for O and −3.31 for Se. A line's dipole needn't follow from the mean Born charges, since their principal values run from −4.90 to −2.15 for O and from −3.87 to −2.62 for Se.", "The remaining notes are on the crystal's structure and ground state.", "The crystal lies 127 meV per atom above another structure of this formula, one from the Materials Project in space group I4/mmm."]}, "run_times": {"this_property": ["r²SCAN+rVV10 finite-difference Γ-point phonons with their ground state (10 atoms, 80 k-points): 50 s on 16 vCPUs (AMD EPYC).", "r²SCAN DFPT permittivity and Born charges with their ground state (10 atoms, 80 k-points, further k-points of its own for the field's response): 47 s on 16 vCPUs (AMD EPYC).", "Together these used 26 vCPU-minutes."]}}